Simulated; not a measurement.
{"step": "SiF2N(CH3)2* → N(CH3)2* + SiF2*", "face": "CoSi(100)", "about": "Part of a network of reactions for the thermal atomic layer deposition of CoSi on itself. The slab was cut from the crystal at rev-vdW-DF2's lattice (a = 4.419 Å), and is 7.5 Å thick, with its lowest 50% of atoms held and Co and Si outermost. In rev-vdW-DF2 it had the lowest surface energy, by only 1 to 3%, of 29 endings of 6 low-index faces that aren't polar, each in its smallest cell, at chemical potentials midway between those of the film's equilibria with its two neighbouring solids. In rev-vdW-DF2's tests of this slab with Cl, CO and an adatom, a finer k-mesh than the energies' moved an energy of adsorption by up to 0.008 eV (0.5%), a wider cell (where the site was the same) by 0.005 eV (0.3%), and more held layers by 0.01 eV (0.7%), where the percentages are of those energies' mean size. The clean slab has no moment in rev-vdW-DF2, but r²SCAN+rVV10 has a magnetic state that is 20 meV an atom lower, which isn't used.", "method": "Plane-wave PAW DFT in our DFT code. rev-vdW-DF2 made the structures and vibrations, from starts that learned potentials proposed, and r²SCAN+rVV10, optB88-vdW and RPBE are single points on those structures. optB88-vdW is close kin to rev-vdW-DF2, so their agreement shows little, and RPBE has no dispersion, so it binds large fragments too weakly. A star marks what is adsorbed. Each fragment is alone in its cell on a clean face, where a film that grows is crowded and rough. Energies are electronic, with no zero-point energy unless they say so. The slab is Co48Si48, with its lowest 48 atoms held, in a cell of 1.17 nm² by 25 Å, with a dipole correction. Its k-mesh is 2×2 shifted for structures and 3×3 for energies, which are extrapolated from a Gaussian smearing of 0.2 eV. Each energy had a search for lower electronic states. rev-vdW-DF2's also tested for a magnet, and the other methods have spin only where it found one. Wavenumbers are with the slab held still, so by the reduced mass the stretch of a bond to one of its atoms is too low, by up to about half where that atom is much the lighter. Reactants and products are each at their lowest found, and apart, from runs that aren't among those timed here. Atoms count as bonded within 1.22 times the sum of their covalent radii plus 0.1 Å, and hollows of different stacking aren't told apart.", "search": "The learned potential PET-MAD began 18 scans and 40 guesses with the bonds half made, and refined the lowest, which it also tried at 24 other places. Another learned potential climbed from 32 copies of the lowest tops. DFT tried 3 of the lowest paths, and a lower one may exist. Moves between sites and conformers are taken to be faster than the step. One calculator jumped between all these structures, which is the likely cause of any warning on its trajectory's energy.", "known_errors": ["Against 15 barriers of small molecules on Ru, Rh, Ir and NiAl, derived from measurements (three are those of functionals that match molecular beams, one of them RPBE), the mean absolute error was 0.41 eV (46% of the mean size) in rev-vdW-DF2, 0.50 (55%) in r²SCAN+rVV10, 0.35 (39%) in optB88-vdW and 0.16 (18%) in RPBE. On average rev-vdW-DF2 put the 7 from the gas 0.56 eV (77%) too low, the 5 splittings on the surface 0.29 eV (31%) too low and the 3 recombinations 0.28 eV (22%) too high. In rev-vdW-DF2, 29 differences between them of over 0.2 eV (0.87 on average) were 58% off, and 86% had the right sign. So rev-vdW-DF2 missed our pass mark (0.2 eV and 25%, with differences under 50% off and 85% right in sign). RPBE met it. Trends between faces are barely tested. No measured case had a halogen, a precursor or a large ligand, or was on Mo or a silicide.", "A random 162 steps were searched again on PET-MAD alone, about three times as hard and from another seed. In rev-vdW-DF2 its top was over 0.1 eV lower (about 14% of a typical barrier) in 24, and that much higher in 11. Only 10 of the lower ones were converged saddles that lead to the products, and those were at most 0.5 eV lower.", "As a test of the program alone, VASP made r²SCAN+rVV10 single points on the same structures for 1099 steps of smaller fragments without spin. Its barriers differed from our DFT code's by a mean 0.004 eV (0.6% of their mean size), and by at most 0.03."], "outcome": "The top is a saddle that was converged on DFT's forces, with a negative curvature along its mode. DFT relaxations from its two sides gave the structures before and after it. Those could stop at 0.05 eV/Å, so either may be a shelf and no true minimum.", "top_above_the_reactants_eV": {"rev-vdW-DF2": 0.86, "r²SCAN+rVV10": 0.95, "optB88-vdW": 0.86, "RPBE": 0.83, "range": "0.12 eV, 14% of their mean size (0.09 eV without RPBE)"}, "reaction_energy_eV": {"rev-vdW-DF2": 0.59, "r²SCAN+rVV10": 0.71, "optB88-vdW": 0.62, "RPBE": 0.47, "range": "0.24 eV, 40% of their mean size (0.12 eV without RPBE)", "signs": "agree"}, "rates": {"about": "By transition-state theory, at kT/h over the highest in free energy of the top and the two sides, with no tunnelling, diffusion or count of equivalent paths. Where two fragments meet, a constant is per site, and is to be multiplied by both coverages. The adsorbate's atoms vibrate harmonically on a rigid slab, with imaginary modes and those under 50 cm⁻¹ raised to that, which understates the entropy of what is loosely bound.", "°C": [200, 300, 400], "forward": {"rev-vdW-DF2_zero_point_change_to_the_top_eV": -0.04, "rev-vdW-DF2_prefactor_over_the_top_at_300_°C_per_s": "1.9e+13", "log10_rate_constant_per_s": {"rev-vdW-DF2": [4.5, 6.1, 7.2], "r²SCAN+rVV10": [3.5, 5.3, 6.5], "optB88-vdW": [4.5, 6.1, 7.2], "RPBE": [4.9, 6.4, 7.5], "range": [1.4, 1.1, 1.0], "range_without_RPBE": [1.0, 0.8, 0.7]}}, "backward": {"rev-vdW-DF2_zero_point_change_to_the_top_eV": -0.01, "rev-vdW-DF2_prefactor_over_the_top_at_300_°C_per_s": "2.2e+12", "log10_rate_constant_per_s": {"rev-vdW-DF2": [9.6, 10.1, 10.5], "r²SCAN+rVV10": [9.8, 10.3, 10.6], "optB88-vdW": [9.9, 10.3, 10.6], "RPBE": [8.7, 9.3, 9.8], "range": [1.2, 1.0, 0.8], "range_without_RPBE": [0.3, 0.2, 0.1]}}}, "in_rev-vdW-DF2": {"apart": {"SiF2N(CH3)2*": "N to 1 Si; Si to 1 Co and 1 Si", "N(CH3)2*": "N to 1 Co and 1 Si", "SiF2*": "Si to 1 Co and 1 Si"}, "along_the_path": {"before": {"eV_against_the_top_on_the_structures_mesh": -0.87, "parting_N5–Si10_Å": 1.9, "bonded": "N to 1 Si; Si to 1 Co and 1 Si"}, "top": {"eV_against_the_top_on_the_structures_mesh": 0.0, "parting_N5–Si10_Å": 2.72, "bonded": "N to 1 Si; Si to 1 Co and 1 Si"}, "after": {"eV_against_the_top_on_the_structures_mesh": -0.43, "parting_N5–Si10_Å": 3.74, "bonded": "N to 1 Co and 1 Si; Si to 1 Co and 1 Si"}}, "at_the_top": {"bonds_to_the_slab_Å": {"N5–Si(s)": [1.83], "Si10–Co(s)": [2.09], "Si10–Si(s)": [2.83]}, "own_bonds_Å": {"C1–N5": 1.47, "N5–C6": 1.48, "Si10–F11": 1.61, "Si10–F12": 1.61}, "bader_charge_e": -0.45, "bader_charges_e": {"C1": 0.31, "N5": -1.38, "C6": 0.3, "Si10": 1.91, "F11": -0.86, "F12": -0.85}, "work_function_eV": {"clean": 4.79, "with_it": 4.61}, "d_band_centre_of_the_bonded_atoms_when_clean_eV": -1.05, "largest_move_of_a_slab_atom_Å": 0.14, "wavenumbers_cm-1": "231i 39 64 86 111 152 172 187 208 214 235 281 290 299 386 492 825 841 902 1026 1075 1112 1123 1219 1387 1406 1417 1430 1433 1460 2902 2907 2952 2959 3007 3012", "structure_Å": "C1 0.00 0.00 2.58; H2 0.36 -0.44 3.52; H3 -0.47 -0.79 1.98; H4 -0.76 0.77 2.82; N5 1.12 0.59 1.84; C6 1.73 1.70 2.59; H7 2.63 2.06 2.08; H8 1.03 2.55 2.69; H9 2.01 1.37 3.61; Si10 3.31 -1.01 2.05; F11 2.38 -2.04 2.87; F12 3.96 -0.17 3.26; Si(s) 1.56 0.12 0.13; Co(s) 3.69 -0.93 -0.01"}}, "run_times": ["a search for a fragment's poses with the learned potential PET-MAD (108 atoms): 1,112 s on 16 vCPUs (Intel Xeon).", "a search for a step's saddles with the learned potential PET-MAD (108 atoms): 1,140 s on 16 vCPUs (AMD EPYC).", "rev-vdW-DF2 search for a saddle and its ends in our DFT code, with the learned potential PET-MAD choosing the steps (108 atoms): 904 s on 16 vCPUs (AMD EPYC).", "rev-vdW-DF2 relaxation of a slab in our DFT code (96 atoms): 26 s on 16 vCPUs (AMD EPYC).", "rev-vdW-DF2 single point on a slab in our DFT code, with a search for lower electronic states, 3 runs (96 to 108 atoms): 18 to 489 s each on 16 vCPUs (AMD EPYC).", "r²SCAN+rVV10 single point on a slab in our DFT code, with a search for lower electronic states, 2 runs (96 to 108 atoms): 173 to 182 s each on 16 vCPUs (AMD EPYC).", "optB88-vdW single point on a slab in our DFT code, with a search for lower electronic states, 2 runs (96 to 108 atoms): 42 to 69 s each on 16 vCPUs (AMD EPYC).", "RPBE single point on a slab in our DFT code, with a search for lower electronic states, 2 runs (96 to 108 atoms): 36 to 114 s each on 16 vCPUs (AMD EPYC, Intel Xeon).", "searches for saddles and their ends with a learned potential, and not DFT (108 atoms): 29 s on one shared H100.", "rev-vdW-DF2 force constants of an adsorbate by finite differences in our DFT code, 2 runs (108 atoms): 539 to 1,491 s each on 16 vCPUs (AMD EPYC, Intel Xeon)."]}